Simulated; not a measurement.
{"material": "amorphous SiO₂/largely crystalline HfO₂ with an oxide layer of 75% Zr and 25% Y", "family": "dipole layers between amorphous silica and largely crystalline hafnia", "design": {"dopant": "Y", "codopant": "Zr", "share": 75}, "added_cations_1e14_per_cm2": {"Y": 1.81, "Zr": 5.44}, "method": "Learned potentials made this structure. NEP89 quenched the two films, and PET-MAD relaxed them, and then, with every mass set to 25 u, melted the middle of the stack at 5000 K, held it at 3200 K for 4.5 ps, cooled it to 1400 K in 9 ps and then to 100 K, and relaxed it. r²SCAN at 500 eV (PAW, Γ point, dipole correction) then relaxed it for up to 12 steps, towards 0.12 eV/Å. Atoms tagged 0 stayed where the potentials put them, and those tagged 2 moved as one body. The undoped stacks' and crystalline oxides' values were calculated beforehand in the DFT code, with the same PAW files. A threshold shift is the vacuum step of a blank, which is the same stack with a layer of HfO₂, less this stack's.", "check_against_measurements": "This method missed its check: for six elements, differences between mean shifts were 0.32 V off, where 0.25 was allowed and predicting no change gives 0.44. That supports a large change's direction, and not its size. The other quantities are unchecked. Measured with Y alone, in other stacks: −0.14 V for 0.1 nm of its oxide, and −0.22 V for 0.7 nm (Zheng et al., IEEE Transactions on Electron Devices, 2022). No measured shift was compared for Zr.", "limits": "There is no silicon channel, gate metal or fixed charge, and the layer was put at the interface by hand. The potentials have no explicit long-range electrostatics. PET-MAD's energies favour large dipoles more than r²SCAN's do, so it probably exaggerates differences between layers. The slab's free faces can set its gap. The melt's height is fixed by an assumed volume for each oxide, which the added thickness mostly repeats.", "note": "This is one small glass. Its step scatters from glass to glass by 0.6 to 1.2 V, depending on the layer, so only the mean of many is a prediction. A state's shares are as the DFT code divides it among the atoms, and another division would give other shares.", "zero_of_the_shifts": "The blank only adds HfO₂ to HfO₂, which should shift nothing, yet its vacuum step lies 0.26 ± 0.05 V from that of the stack with no layer, for an unknown cause. So the zero of these shifts is unsure by about that much, and those from the blank were mostly more negative than the measured ones. This layer's mean shift is negative from the blank and positive from the stack with no layer, so the calculation doesn't show which way it moves a threshold.", "threshold_shift_of_all_cells_V": {"mean": -0.12, "standard_error": 0.061, "cells": 127, "mean_from_the_stack_with_no_layer": 0.141}, "r2SCAN": {"vacuum_step_hafnia_less_silica_eV": -1.285, "slab_gap_eV": 4.018, "highest_filled_state_shares": {"Si": 0.0, "O": 0.95, "Hf": 0.02, "Y": 0.0, "Zr": 0.02}, "lowest_empty_state_shares": {"Si": 0.0, "O": 0.41, "Hf": 0.3, "Y": 0.0, "Zr": 0.28}, "threshold_shift_V": -0.51, "largest_force_left_eV_per_angstrom": 0.117, "dopants": {"Y": {"effective_coordination_number": 4.57, "oxygen_bond_angstrom": 2.242, "share_of_its_oxygens_on_Si": 0.38, "share_of_its_oxygens_on_Hf": 0.25}, "Zr": {"effective_coordination_number": 5.18, "oxygen_bond_angstrom": 2.088, "share_of_its_oxygens_on_Si": 0.08, "share_of_its_oxygens_on_Hf": 0.68}}, "Si_O_Si_bridges": 44, "oxygens_on_one_Si": 8, "O_O_bonds": 0}, "structure_from_the_learned_potentials": {"cell_angstrom": [10.5, 10.5, 29.0], "elements": "Si O O Si O O Si O O O O O O O O O O O Si Si O Si O O O O Si Si O O Si O O Si Si O Si O Si Si O O O O Si Si O O O O O O O Si Si O O O Si Si Si O O Si O O O Si O O O Si O O O O Hf O O O O Hf O O O O Hf O O O O O O Hf O Hf O O Hf O O O O Hf Hf Hf Hf Hf O Hf Hf Hf Hf O Hf Hf Hf O Hf O O O O Hf O Hf O O O O O O O O O O Hf O O Hf O Hf O O Y O O O O O Zr O O O O O O O Zr O Zr Zr O O Zr Y Zr", "tags": "00100110100011011001000010011011101100100111100001101101110010010111010111121121111211222212122221221222112121112122112211122111221212221122211211111111111111111111111", "positions_angstrom": [[9.808, 4.388, 5.932], [6.827, 3.411, 7.726], [7.51, 4.784, 13.295], [0.954, 9.727, 6.38], [6.502, 7.398, 5.384], [5.042, 6.974, 9.714], [3.012, 4.52, 9.116], [2.878, 5.903, 8.288], [8.6, 7.526, 9.717], [0.759, 0.532, 5.394], [5.803, 4.938, 5.936], [9.678, 7.114, 7.388], [5.533, 6.102, 12.123], [3.665, 1.658, 11.578], [9.866, 4.404, 7.547], [2.925, 8.218, 9.295], [1.024, 1.541, 10.721], [4.779, 7.23, 7.221], [6.358, 0.833, 6.368], [9.873, 1.665, 10.613], [8.28, 4.0, 5.538], [10.03, 7.358, 5.825], [0.396, 3.266, 5.44], [7.738, 0.859, 7.267], [6.195, 4.704, 9.977], [0.888, 8.255, 5.699], [6.811, 3.658, 6.13], [9.871, 6.918, 10.555], [2.362, 9.929, 11.202], [4.859, 0.7, 7.084], [10.488, 4.202, 9.037], [2.703, 7.644, 12.087], [5.331, 3.525, 12.384], [3.263, 0.778, 7.518], [5.829, 3.463, 9.007], [3.591, 4.96, 10.594], [3.914, 7.117, 8.564], [10.159, 9.804, 7.402], [5.28, 2.112, 11.55], [6.037, 6.415, 6.579], [4.265, 3.652, 8.545], [10.044, 4.37, 13.3], [5.86, 2.177, 10.036], [1.586, 3.786, 9.04], [5.08, 5.682, 10.65], [0.844, 1.93, 6.245], [7.196, 6.24, 7.738], [6.655, 10.052, 5.387], [10.175, 5.834, 5.258], [9.661, 3.141, 9.926], [9.254, 6.513, 11.995], [2.39, 1.992, 6.808], [0.574, 8.004, 10.589], [2.507, 0.928, 10.613], [7.415, 8.677, 5.781], [10.342, 7.877, 16.684], [10.433, 5.614, 9.808], [3.139, 0.928, 9.125], [9.21, 0.554, 7.914], [8.287, 7.394, 8.156], [0.572, 3.704, 14.359], [6.299, 2.237, 5.523], [8.869, 8.301, 5.137], [2.158, 8.368, 10.742], [10.222, 1.77, 7.444], [10.408, 2.355, 14.983], [9.144, 1.49, 12.024], [5.903, 4.882, 13.115], [7.6, 8.695, 7.424], [9.225, 0.593, 9.531], [2.43, 9.941, 7.048], [8.959, 5.584, 13.295], [6.232, 0.251, 20.232], [7.571, 8.375, 19.349], [6.379, 5.619, 20.212], [6.322, 8.988, 23.852], [3.176, 9.444, 18.362], [2.821, 10.486, 20.097], [2.824, 8.991, 23.854], [6.509, 2.536, 19.071], [9.795, 0.026, 20.087], [0.979, 1.291, 19.611], [2.612, 2.579, 20.016], [4.568, 6.586, 21.849], [9.0, 6.53, 14.595], [10.017, 7.831, 19.368], [4.566, 2.588, 23.426], [9.82, 6.55, 23.811], [1.07, 9.31, 22.041], [2.82, 3.736, 23.863], [6.833, 3.83, 16.247], [6.318, 1.295, 23.797], [5.406, 6.232, 17.755], [2.82, 10.425, 22.32], [1.062, 1.34, 21.841], [6.322, 10.426, 22.324], [4.566, 1.335, 21.84], [4.645, 8.434, 19.422], [9.821, 10.43, 22.327], [9.822, 8.993, 23.858], [9.835, 5.431, 20.299], [4.571, 9.308, 22.035], [8.07, 1.339, 21.844], [4.572, 7.842, 23.43], [0.954, 6.566, 19.77], [8.17, 1.597, 19.763], [1.068, 2.588, 23.431], [1.332, 6.518, 16.652], [6.315, 3.736, 23.853], [6.27, 9.557, 18.448], [8.216, 6.506, 19.645], [3.238, 4.569, 15.096], [8.073, 7.842, 23.431], [6.348, 7.214, 15.023], [6.318, 5.176, 22.33], [2.819, 5.177, 22.336], [4.621, 1.808, 19.789], [0.967, 4.887, 15.432], [1.071, 7.844, 23.436], [9.818, 1.297, 23.801], [2.878, 5.472, 20.047], [0.521, 8.8, 13.919], [3.049, 5.159, 16.955], [9.82, 5.18, 22.337], [8.073, 6.588, 21.848], [2.413, 3.895, 18.457], [9.888, 2.523, 19.524], [4.787, 9.094, 16.952], [8.071, 4.062, 22.043], [8.074, 9.311, 22.038], [7.828, 9.632, 14.129], [2.82, 6.549, 23.807], [7.933, 0.388, 18.2], [2.816, 1.294, 23.791], [1.069, 4.063, 22.049], [6.323, 6.546, 23.801], [0.866, 0.976, 16.183], [8.234, 5.983, 17.769], [4.566, 4.059, 22.038], [8.068, 2.59, 23.43], [9.818, 3.739, 23.863], [4.682, 6.445, 19.55], [0.862, 5.301, 18.227], [1.066, 6.591, 21.853], [4.111, 1.175, 14.202], [9.756, 10.334, 16.144], [1.427, 2.322, 17.657], [4.385, 9.473, 14.049], [4.345, 3.337, 18.352], [1.142, 10.305, 18.025], [6.803, 5.855, 16.441], [2.198, 7.637, 18.308], [4.032, 2.821, 15.711], [5.049, 5.047, 14.459], [2.609, 7.01, 15.097], [5.993, 1.136, 12.607], [2.105, 3.387, 13.85], [4.607, 0.653, 18.179], [9.37, 9.313, 18.093], [2.284, 0.188, 15.075], [2.532, 8.557, 13.876], [6.039, 9.088, 15.278], [7.569, 8.851, 16.828], [6.025, 0.99, 15.457], [9.388, 8.547, 14.936], [7.916, 1.22, 13.734], [5.698, 2.459, 16.957]]}, "structure_after_r2SCAN": {"cell_angstrom": [10.5, 10.5, 29.0], "elements": "Si O O Si O O Si O O O O O O O O O O O Si Si O Si O O O O Si Si O O Si O O Si Si O Si O Si Si O O O O Si Si O O O O O O O Si Si O O O Si Si Si O O Si O O O Si O O O Si O O O O Hf O O O O Hf O O O O Hf O O O O O O Hf O Hf O O Hf O O O O Hf Hf Hf Hf Hf O Hf Hf Hf Hf O Hf Hf Hf O Hf O O O O Hf O Hf O O O O O O O O O O Hf O O Hf O Hf O O Y O O O O O Zr O O O O O O O Zr O Zr Zr O O Zr Y Zr", "tags": "00100110100011011001000010011011101100100111100001101101110010010111010111121121111211222212122221221222112121112122112211122111221212221122211211111111111111111111111", "positions_angstrom": [[9.808, 4.388, 5.932], [6.827, 3.411, 7.726], [7.692, 4.511, 13.034], [0.954, 9.727, 6.38], [6.502, 7.398, 5.384], [4.999, 6.96, 9.753], [3.007, 4.512, 9.109], [2.878, 5.903, 8.288], [8.591, 7.472, 9.728], [0.759, 0.532, 5.394], [5.803, 4.938, 5.936], [9.678, 7.114, 7.388], [5.584, 5.971, 12.133], [3.796, 1.464, 11.542], [9.866, 4.404, 7.547], [2.91, 8.249, 9.189], [1.089, 1.498, 10.706], [4.779, 7.23, 7.221], [6.358, 0.833, 6.368], [9.937, 1.627, 10.591], [8.28, 4.0, 5.538], [10.03, 7.358, 5.825], [0.396, 3.266, 5.44], [7.738, 0.859, 7.267], [6.187, 4.692, 9.953], [0.888, 8.255, 5.699], [6.811, 3.658, 6.13], [9.892, 6.872, 10.528], [2.377, 9.845, 11.176], [4.859, 0.7, 7.084], [10.508, 4.173, 9.02], [2.758, 7.451, 11.844], [5.399, 3.403, 12.256], [3.263, 0.778, 7.518], [5.828, 3.448, 8.992], [3.58, 4.915, 10.598], [3.914, 7.117, 8.564], [10.159, 9.804, 7.402], [5.395, 1.98, 11.468], [6.037, 6.415, 6.579], [4.265, 3.652, 8.545], [10.268, 4.037, 13.032], [5.911, 2.116, 9.94], [1.599, 3.758, 8.999], [5.063, 5.641, 10.658], [0.844, 1.93, 6.245], [7.196, 6.24, 7.738], [6.655, 10.052, 5.387], [10.175, 5.834, 5.258], [9.705, 3.105, 9.921], [9.379, 6.369, 11.985], [2.39, 1.992, 6.808], [0.551, 8.002, 10.519], [2.555, 0.85, 10.609], [7.415, 8.677, 5.781], [10.587, 7.433, 16.443], [10.472, 5.594, 9.766], [3.162, 0.897, 9.118], [9.21, 0.554, 7.914], [8.287, 7.394, 8.156], [0.78, 3.276, 14.069], [6.299, 2.237, 5.523], [8.869, 8.301, 5.137], [2.144, 8.319, 10.634], [10.222, 1.77, 7.444], [10.604, 1.927, 14.691], [9.234, 1.406, 11.994], [6.083, 4.698, 13.002], [7.6, 8.695, 7.424], [9.254, 0.566, 9.523], [2.43, 9.941, 7.048], [9.169, 5.234, 13.138], [6.555, -0.305, 19.892], [7.917, 7.843, 18.967], [6.699, 5.077, 19.867], [6.648, 8.403, 23.517], [3.486, 8.899, 18.038], [3.135, 9.909, 19.779], [3.15, 8.406, 23.519], [6.811, 2.009, 18.761], [10.108, -0.542, 19.754], [1.295, 0.735, 19.285], [2.912, 2.014, 19.685], [4.895, 6.0, 21.514], [9.236, 5.995, 14.553], [10.323, 7.285, 19.111], [4.893, 2.002, 23.091], [10.146, 5.964, 23.476], [1.397, 8.725, 21.706], [3.147, 3.151, 23.528], [7.168, 3.287, 15.881], [6.644, 0.71, 23.462], [5.77, 5.71, 17.373], [3.147, 9.84, 21.985], [1.389, 0.754, 21.506], [6.649, 9.841, 21.989], [4.893, 0.75, 21.505], [4.969, 7.86, 19.068], [10.148, 9.844, 21.992], [10.148, 8.408, 23.523], [10.151, 4.869, 19.971], [4.898, 8.723, 21.7], [8.397, 0.754, 21.509], [4.898, 7.256, 23.095], [1.267, 6.03, 19.466], [8.46, 1.044, 19.44], [1.394, 2.002, 23.096], [1.53, 6.03, 16.367], [6.642, 3.151, 23.518], [6.576, 9.016, 18.097], [8.544, 5.954, 19.318], [3.479, 4.113, 14.821], [8.4, 7.257, 23.096], [6.729, 6.781, 14.617], [6.645, 4.591, 21.994], [3.146, 4.592, 22.001], [4.922, 1.268, 19.476], [1.19, 4.4, 15.185], [1.398, 7.258, 23.1], [10.145, 0.712, 23.466], [3.195, 4.911, 19.715], [0.65, 8.351, 13.736], [3.297, 4.665, 16.668], [10.147, 4.594, 22.002], [8.4, 6.002, 21.513], [2.692, 3.374, 18.152], [10.193, 1.944, 19.202], [5.063, 8.574, 16.61], [8.398, 3.476, 21.708], [8.401, 8.725, 21.703], [8.037, 9.268, 13.851], [3.147, 5.963, 23.472], [8.221, -0.146, 17.877], [3.143, 0.709, 23.456], [1.396, 3.478, 21.714], [6.65, 5.961, 23.466], [1.064, 0.517, 15.884], [8.551, 5.418, 17.452], [4.892, 3.474, 21.703], [8.395, 2.005, 23.095], [10.144, 3.153, 23.528], [5.01, 5.868, 19.165], [1.141, 4.778, 17.93], [1.393, 6.005, 21.518], [4.318, 0.707, 13.951], [9.971, 9.891, 15.884], [1.703, 1.826, 17.33], [4.595, 9.025, 13.756], [4.644, 2.846, 18.072], [1.462, 9.801, 17.686], [7.181, 5.357, 16.048], [2.478, 7.114, 18.003], [4.298, 2.377, 15.41], [5.343, 4.71, 14.424], [2.802, 6.564, 14.834], [6.156, 0.992, 12.476], [2.304, 2.957, 13.554], [4.899, 0.133, 17.863], [9.667, 8.784, 17.853], [2.472, -0.294, 14.778], [2.663, 8.181, 13.708], [6.264, 8.612, 14.913], [7.839, 8.338, 16.466], [6.253, 0.494, 15.22], [9.501, 8.104, 14.735], [8.094, 0.901, 13.689], [5.972, 1.998, 16.674]]}, "run_times": ["melt and quench of 2 cells with the learned potential PET-MAD, 64 runs (167 atoms): 2,131 to 6,857 s each on 4 vCPUs (AMD EPYC, Intel Xeon).", "r²SCAN relaxation, 127 runs (167 atoms): 118 to 1,053 s each on 16 vCPUs (AMD EPYC, Intel Xeon).", "HSE06 single point, 4 runs (167 atoms): 379 to 1,100 s each on 16 vCPUs (AMD EPYC)."]}